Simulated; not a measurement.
{"reaction": "TiF4(C2H4) → TiF4 + C2H4", "what": "Loss of C2H4 from (ethylene)tetrafluorotitanium as a neutral molecule, in the gas", "ligands": {"C2H4": "ethylene"}, "about": "Each species is calculated as one uncharged molecule in vacuum, in its lowest form found, whatever its form in a real solid, liquid or vapour. Molecules are chosen to fill series, and some have never been made.", "series": ["Loss of C2H4 from MF4(C2H4) as a neutral molecule, in the gas", "Loss of L from TiF4L as a neutral molecule, in the gas", "Loss of C2H4 from Ti(C2H4)Z4 as a neutral molecule, in the gas"], "method": {"program": "The DFT code, in Gaussian basis sets, with all electrons and scalar relativity (X2C).", "structures": "Shapes, conformers and spins were searched with the learned potential OrbMol-v2. The lowest few of each spin were then relaxed in PBE0-D3(BJ), which also gave the harmonic vibrations. That used x2c-TZVPPall on C and H, and the energies' basis on other atoms.", "energies": "Single points on those structures, each with a search for lower electronic states, in x2c-TZVPPall (quadruple zeta from K on) with added diffuse functions, and with no counterpoise correction. Open shells are unrestricted, and so is a singlet where that lowers it. Each species has the spin that is lowest in ωB97M-V, which is the main method. ωB97M(2) is a double hybrid.", "CCSD(T)": "On restricted Hartree–Fock orbitals, in x2c-TZVPPall, plus MP2's change on going to x2c-QZVPPall with added diffuse functions. Hf to Hg instead have cc-pwCVTZ-PP and cc-pwCVQZ-PP, with core potentials. The valence is correlated, with any shells just under it, and the rest is frozen. It isn't extrapolated to a complete basis.", "thermal_terms": "An ideal gas at 1 bar, of rigid rotors with PBE0-D3(BJ)'s unscaled harmonic vibrations. The entropy of modes under about 100 cm⁻¹ is damped by Grimme's formula. Only one conformer counts, so entropies and free energies of floppy molecules are rough. All the methods share these terms, and the spin–orbit shift.", "charges_and_bond_orders": "Intrinsic charges and spin populations come from the DFT code's own form of intrinsic atomic orbitals, and bond orders are Wiberg–Mayer indices in similar orbitals.", "spin_orbit_coupling": "Only degenerate radicals' first-order lowering is counted, from their PBE0 orbitals, or for a free atom from the DFT code's built-in PBE atom."}, "check_against_measurements": "This reaction counts as unchecked, as the check had too few cases like it. On 25 measured binding enthalpies of neutral ligands (mostly CO on transition metals, and amines and ethers on group 13), ωB97M-V is off by a mean of 13 kJ/mol (12%), and misses the marks that were set beforehand.", "check_of_the_search": "Of 139 random reactions that were searched again, with 2.5 times the effort and other random starts, 0 of 263 species and 2 of 32 saddles came out over 4 kJ/mol lower. The largest fall in a barrier was 41 kJ/mol (13%). The reaction enthalpies moved by a mean of 0.1 kJ/mol (0.04%). That leaves out 1 whose repeat hadn't ended.", "products_less_reactants": {"enthalpy_at_298_K_kJ_per_mol": {"ωB97M-V": 13.8, "PBE0-D3(BJ)": 13.1, "r²SCAN-D4": 15.1, "ωB97M(2)": 13.3, "CCSD(T)": 15.0}, "agreement": "The 5 values agree on its sign. They span 2 kJ/mol, or 14% of ωB97M-V's.", "its_parts_kJ_per_mol": {"ωB97M-V electronic energy": 19.4, "spin–orbit shift": 0.0, "PBE0-D3(BJ) zero-point energy": -4.3, "heating to 298 K": -1.3}, "PBE0-D3(BJ)_entropy_at_298_K_J_per_mol_K": 109, "ωB97M-V_Gibbs_energy_at_1_bar_kJ_per_mol": {"298 K": -19, "500 K": -43, "700 K": -67}, "D3(BJ)_dispersion's_part_of_PBE0's_value_kJ_per_mol": 9.3}, "the_broken_bond_in_PBE0-D3(BJ)": {"ligand": "C2H4", "binds": "not bonded to the centre", "distances_Å": {"Ti–C": [3.162, 3.162]}, "sum_of_those_bonds'_orders": 0.1, "ligand's_intrinsic_charge_e": 0.04, "ligand's_Bader_charge_e": 0.04, "electronic_energy_to_part_the_unrelaxed_fragments_kJ_per_mol": 28, "their_relaxation_afterwards_kJ_per_mol": {"the rest": -8, "the ligand": 0}}, "ceilings_on_the_rate": {"method": "A rough ceiling, as no path was searched: the equilibrium constant, times the rate at which the two products would rejoin if every collision of hard spheres 5 Å across did so, and at most kT/h. A barrier to rejoining, a change of spin or the need to line up makes the real rate lower, perhaps by powers of ten. It's the forward rate alone, in the high-pressure limit, so a small molecule at a reactor's pressure can be far slower, and a surface far faster. The rates aren't checked against measurements, and an error of 10 kJ/mol changes one 8-fold at 300 °C. The methods share their entropies, whose error can be tenfold too, and isn't in the spread.", "200 °C": "In every method it's at the cap that kT/h sets, 10^13.0 per s, so the energies don't limit it.", "300 °C": "In every method it's at the cap that kT/h sets, 10^13.1 per s, so the energies don't limit it.", "400 °C": "In every method it's at the cap that kT/h sets, 10^13.1 per s, so the energies don't limit it."}, "species": [{"species": "TiF4(C2H4)", "name": "(ethylene)tetrafluorotitanium", "formula": "C2H4F4Ti", "spin": "singlet", "starts_relaxed": {"by the learned potential": 48, "by DFT, until clearly higher": 1}, "in_PBE0-D3(BJ)": {"bonds_to_the_centre": [{"ligand": "F", "count": 3, "distances_Å": {"Ti–F": 1.75}, "bond_order": 0.87, "relaxed_force_constant_N_per_m": 435, "ligand's_intrinsic_charge_e": -0.46}, {"ligand": "F", "count": 1, "distances_Å": {"Ti–F": 1.74}, "bond_order": 0.92, "relaxed_force_constant_N_per_m": 468, "ligand's_intrinsic_charge_e": -0.43}, {"ligand": "C2H4", "count": 1, "binds": "not bonded to the centre", "distances_Å": {"Ti–C": [3.162, 3.162]}, "sum_of_those_bonds'_orders": 0.1, "ligand's_intrinsic_charge_e": 0.04}], "angles_degrees": {"F–Ti–F": [104, 114, 115]}, "centre's_charge_e": {"intrinsic": 1.78, "Bader": 2.48}, "dipole_moment_D": 1.75, "highest_filled_level_eV": -8.66, "orbital_gap_eV": 5.89, "zero_point_energy_kJ_per_mol": 163.5, "entropy_at_298_K_J_per_mol_K": 416, "strongest_harmonic_infrared_bands_[cm⁻¹,km/mol]": [[222, 30], [233, 25], [775, 321], [794, 454], [1011, 112]], "atoms_Å": "Ti 0.000 0.000 0.000; F 0.211 -1.733 0.114; F -1.491 0.600 0.688; F -0.181 0.282 -1.707; F 1.409 0.939 0.435; C -0.319 -0.740 3.058; C 0.995 -0.593 2.942; H -0.949 0.056 3.435; H -0.810 -1.668 2.789; H 1.625 -1.396 2.574; H 1.491 0.328 3.221"}}, {"species": "TiF4", "name": "titanium tetrafluoride", "formula": "F4Ti", "spin": "singlet", "starts_relaxed": {"by the learned potential": 16, "by DFT, until clearly higher": 3}, "in_PBE0-D3(BJ)": {"bonds_to_the_centre": [{"ligand": "F", "count": 4, "distances_Å": {"Ti–F": 1.741}, "bond_order": 0.9, "relaxed_force_constant_N_per_m": 475, "ligand's_intrinsic_charge_e": -0.45}], "angles_degrees": {"F–Ti–F": [109]}, "centre's_charge_e": {"intrinsic": 1.79, "Bader": 2.48}, "dipole_moment_D": 0.0, "highest_filled_level_eV": -12.5, "orbital_gap_eV": 9.49, "zero_point_energy_kJ_per_mol": 25.0, "entropy_at_298_K_J_per_mol_K": 307, "strongest_harmonic_infrared_bands_[cm⁻¹,km/mol]": [[219, 54], [805, 778]], "atoms_Å": "Ti 0.000 0.000 0.000; F 1.258 -0.965 -0.717; F 0.548 1.645 0.156; F -0.392 -0.633 1.573; F -1.415 -0.046 -1.013"}}, {"species": "C2H4", "name": "ethylene", "formula": "C2H4", "smiles": "C=C", "spin": "singlet"}], "notes_on_the_results": {"remarks": ["In the lowest form found, C2H4 is only loosely held, over 1.3 times the sum of the covalent radii from the centre."]}, "run_times": ["search over shapes, conformers and spins, with the learned potential OrbMol-v2, 3 runs (5 to 11 atoms): 14 to 81 s each on 4 vCPUs (AMD EPYC).", "PBE0-D3(BJ) relaxations and vibrations, in the DFT code, 3 runs (5 to 11 atoms): 10 to 179 s each on 4 vCPUs (AMD EPYC).", "single points in four functionals, with PBE0's charges and bond orders, in the DFT code, 3 runs (5 to 11 atoms): 17 to 95 s each on 4 vCPUs (AMD EPYC).", "CCSD(T) in a triple-zeta basis, and MP2 in a quadruple-zeta one, in the DFT code (11 atoms): 101 s on 16 vCPUs (AMD EPYC).", "CCSD(T) in a triple-zeta basis, and MP2 in a quadruple-zeta one, in the DFT code (5 atoms): 19 s on 8 vCPUs (AMD EPYC).", "CCSD(T) in a triple-zeta basis, and MP2 in a quadruple-zeta one, in the DFT code (6 atoms): 5 s on 4 vCPUs (AMD EPYC).", "PBE0-D3(BJ) single points of the two unrelaxed fragments, in the DFT code (5 atoms): 8 s on 4 vCPUs (AMD EPYC)."]}